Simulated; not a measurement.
{"material": "SrSnO₃/CaZrO₃ on CaZrO₃(001)", "family": "junctions of perovskite oxides", "design": {"substrate": "CaZrO3", "face": "001", "first": "SrSnO3", "second": "CaZrO3"}, "junction": "SrSnO₃/CaZrO₃ on CaZrO₃(001)", "structure": "perovskite", "substrate": "CaZrO₃", "face": "(001)", "method": {"program": "dft", "version": "0.2.0 for most permittivities and relaxations of superlattices", "settings": "PAW at 520 eV. Each layer is relaxed in r²SCAN as a strained bulk crystal. Its band edges are those of a dielectric-dependent hybrid, which is PBE0 with its share of exact exchange set once to the inverse of the layer's electronic permittivity in r²SCAN. r²SCAN adds the shifts from a finer k-mesh and from spin–orbit coupling. The potentials at the atoms of an r²SCAN superlattice line up the two layers, whose middles are held while the interfaces relax, and the barriers are the mean of its two interfaces'."}, "check_against_measurements": {"summary": "The barrier for holes was compared with five measured junctions (Schafranek et al., 2011; Treske et al., 2015; Baniecki et al., 2017; Kim et al., 2019; Hoffmann et al., 2026), which are too few for a verdict. Two of the five are photoemission values that their authors think 0.3 and 0.4 eV too small, and two more junctions were left out since laboratories disagree. Its mean error was 0.58 eV in a value, more than the measured values' mean size of 0.34 eV, and 0.43 eV in a change between two junctions, which beats predicting no change (0.73 eV) only through one of the five. Two barriers calculated as 1.1 eV were measured as 0.16 and 0.30 eV, and one calculated as −0.54 eV as 0.15 eV. HSE06, which hadn't been chosen beforehand, did better on the same five, with 0.37 eV in a value and 0.16 eV in a change. The barrier for electrons did worse than predicting no change, with a mean error of 1.2 eV on six junctions, whose values were derived from valence offsets and gaps, or from tunnelling fits that their authors call underestimates (Kim et al., 2017 and 2019; Cho et al., 2021). Alloys and the gaps are unchecked.", "properties": {"barrier for holes": {"bar": "missed, with too few cases, an error in a change of 0.43 eV, against a bar of 0.35 and 0.73 for predicting no change, and an error in a value of 0.58 eV, against a bar of 0.17", "least_change_taken_as_resolved": "0.75 eV"}}, "failed": {"barrier for electrons": "an error in a change of 0.83 eV, against a bar of 0.13 and 0.27 for predicting no change"}}, "warnings": "An alloy is one small ordered cell, the interfaces are undoped, and the atoms don't vibrate. Whether a layer could be grown, or would relax its strain, separate or take another structure, is untested. Each bulk layer keeps a centre of inversion, so a ferroelectric is calculated unpolarised. The superlattice's free planes can polarise. In five junctions with a titanate, barring their moves in the plane changed the r²SCAN line-up by up to 0.05 eV. Relaxed in the DFT code's r²SCAN, eleven alloys' lattice constants lay from 0.1% below to 0.8% above the interpolated ones, so an alloy's strains can be out by that much. Two B cations in equal amounts are in rock-salt order, whose gap may be far from a random alloy's. The layers share an AO plane at one interface and a BO₂ plane at the other, and the barriers are the mean of the two. Those planes leave no charge even where the cations' valences differ, so any electron gas is left out.", "definitions": "The barrier for electrons is the second layer's conduction edge less the first's, and that for holes is the first's valence edge less the second's. Of the four methods, the last is the result, and the only one that the check against measurements speaks of. The substrate only sets the lattice in the plane. Strain is positive under tension, against a lattice that in an alloy is interpolated linearly between calculated ones.", "barriers_from_the_first_layer_into_the_second_eV": {"r²SCAN": {"electrons": 1.746, "holes": -0.008}, "HSE06": {"electrons": 1.974, "holes": -0.096}, "dielectric-dependent hybrid": {"electrons": 1.949, "holes": -0.219}, "that hybrid with spin–orbit coupling": {"electrons": 1.944, "holes": -0.231}}, "calculated_alignment": "staggered (type II)", "layers": [{"material": "SrSnO₃", "is_an_ordered_model_of_an_alloy": false, "strains_along_the_cell_vectors_in_the_plane_percent": [-0.91, -0.91], "principal_strains_in_the_plane_percent": [-0.91, -0.91], "strain_along_the_growth_percent": 0.69, "mean_bonds_A": {"Sn–O": 2.053}, "mean_B_O_B_angles_degrees": {"in the plane": 157.3, "across the plane": 159.6}, "electronic_permittivity_r2scan": 3.95, "share_of_exact_exchange": 0.253, "orbitals_of_the_edges_r2scan": {"valence": {"O 2p": 0.992, "Sr 4p": 0.005}, "conduction": {"O 2s": 0.242, "O 2p": 0.2, "Sn 5s": 0.458, "Sr 4s": 0.008, "Sr 5s": 0.093}}, "gap_eV": {"r²SCAN": 2.76, "HSE06": 3.682, "dielectric-dependent hybrid": 4.438, "that hybrid with spin–orbit coupling": 4.443}, "structure_before_relaxing_A": {"symbols": ["O", "O", "O", "O", "O", "O", "O", "O", "O", "O", "O", "O", "Sn", "Sn", "Sn", "Sn", "Sr", "Sr", "Sr", "Sr"], "cell": [[5.671, 0.0, 0.0], [0.0, 5.671, 0.0], [0.0, 0.0, 8.138449]], "positions": [[1.275975, 1.559525, -0.20345], [4.111475, 1.275975, 0.20345], [1.559525, 4.395025, -0.20345], [4.395025, 4.111475, 0.20345], [0.283566, 0.0, 2.034612], [2.551934, 2.8355, 2.034612], [1.275975, 1.559525, 4.272674], [4.111475, 1.275975, 3.865775], [1.559525, 4.395025, 4.272674], [4.395025, 4.111475, 3.865775], [-0.283566, 0.0, 6.103837], [3.119066, 2.8355, 6.103837], [0.0, 0.0, 0.0], [2.8355, 2.8355, 0.0], [0.0, 0.0, 4.069225], [2.8355, 2.8355, 4.069225], [2.8355, 0.0, 2.034612], [0.0, 2.8355, 2.034612], [2.8355, 0.0, 6.103837], [0.0, 2.8355, 6.103837]]}, "structure_after_relaxing_A": {"symbols": ["O", "O", "O", "O", "O", "O", "O", "O", "O", "O", "O", "O", "Sn", "Sn", "Sn", "Sn", "Sr", "Sr", "Sr", "Sr"], "cell": [[5.671, 0.0, 0.0], [0.0, 5.671, 0.0], [0.0, 0.0, 8.149748]], "positions": [[1.208029, 1.625939, 7.875436], [4.043529, 1.209561, 0.274312], [1.627471, 4.461439, 7.875436], [4.462971, 4.045061, 0.274312], [0.359416, 0.067563, 2.037437], [2.476084, 2.903063, 2.037437], [1.208029, 1.625939, 4.349187], [4.043529, 1.209561, 3.800562], [1.627471, 4.461439, 4.349187], [4.462971, 4.045061, 3.800562], [5.311584, -0.067563, 6.112311], [3.194916, 2.767937, 6.112311], [0.0, -0.0, -0.0], [2.8355, 2.8355, -0.0], [0.0, -0.0, 4.074874], [2.8355, 2.8355, 4.074874], [2.865146, -0.152206, 2.037437], [-0.029646, 2.683294, 2.037437], [2.805854, 0.152206, 6.112311], [0.029646, 2.987706, 6.112311]]}}, {"material": "CaZrO₃", "is_an_ordered_model_of_an_alloy": false, "strains_along_the_cell_vectors_in_the_plane_percent": [0.0, 0.0], "principal_strains_in_the_plane_percent": [-0.0, -0.0], "strain_along_the_growth_percent": -0.02, "mean_bonds_A": {"Zr–O": 2.099}, "mean_B_O_B_angles_degrees": {"in the plane": 146.1, "across the plane": 144.3}, "electronic_permittivity_r2scan": 4.26, "share_of_exact_exchange": 0.235, "orbitals_of_the_edges_r2scan": {"valence": {"O 2p": 0.99, "Zr 4p": 0.01}, "conduction": {"O 2p": 0.031, "Zr 4d": 0.968}}, "gap_eV": {"r²SCAN": 4.497, "HSE06": 5.56, "dielectric-dependent hybrid": 6.168, "that hybrid with spin–orbit coupling": 6.155}, "structure_before_relaxing_A": {"symbols": ["O", "O", "O", "O", "O", "O", "O", "O", "O", "O", "O", "O", "Zr", "Zr", "Zr", "Zr", "Ca", "Ca", "Ca", "Ca"], "cell": [[5.671, 0.0, 0.0], [0.0, 5.671, 0.0], [0.0, 0.0, 8.02]], "positions": [[1.275975, 1.559525, -0.2005], [4.111475, 1.275975, 0.2005], [1.559525, 4.395025, -0.2005], [4.395025, 4.111475, 0.2005], [0.28355, 0.0, 2.005], [2.55195, 2.8355, 2.005], [1.275975, 1.559525, 4.2105], [4.111475, 1.275975, 3.8095], [1.559525, 4.395025, 4.2105], [4.395025, 4.111475, 3.8095], [-0.28355, 0.0, 6.015], [3.11905, 2.8355, 6.015], [0.0, 0.0, 0.0], [2.8355, 2.8355, 0.0], [0.0, 0.0, 4.01], [2.8355, 2.8355, 4.01], [2.8355, 0.0, 2.005], [0.0, 2.8355, 2.005], [2.8355, 0.0, 6.015], [0.0, 2.8355, 6.015]]}, "structure_after_relaxing_A": {"symbols": ["O", "O", "O", "O", "O", "O", "O", "O", "O", "O", "O", "O", "Zr", "Zr", "Zr", "Zr", "Ca", "Ca", "Ca", "Ca"], "cell": [[5.671, 0.0, 0.0], [0.0, 5.671, 0.0], [0.0, 0.0, 8.018091]], "positions": [[1.128148, 1.7058, 7.564826], [3.963648, 1.1297, 0.453265], [1.707352, 4.5413, 7.564826], [4.542852, 3.9652, 0.453265], [0.603674, 0.229431, 2.004523], [2.231826, 3.064931, 2.004523], [1.128148, 1.7058, 4.46231], [3.963648, 1.1297, 3.555781], [1.707352, 4.5413, 4.46231], [4.542852, 3.9652, 3.555781], [5.067326, -0.229431, 6.013568], [3.439174, 2.606069, 6.013568], [0.0, 0.0, -0.0], [2.8355, 2.8355, -0.0], [0.0, 0.0, 4.009045], [2.8355, 2.8355, 4.009045], [2.89674, -0.261351, 2.004523], [-0.06124, 2.574149, 2.004523], [2.77426, 0.261351, 6.013568], [0.06124, 3.096851, 6.013568]]}}], "superlattice": {"thicknesses_A": {"CaZrO₃": 22.0, "SrSnO₃": 26.5}, "atoms_held": [1, 3, 6, 8, 11, 14, 17, 20, 23, 26, 29, 31, 34, 36, 39, 42, 45, 48, 51, 53, 56, 59, 63, 66, 70, 73, 76, 79, 82, 85, 89, 92, 95, 98, 102, 105, 108, 111, 115, 118], "structure_before_relaxing_A": {"symbols": ["O", "O", "O", "O", "O", "O", "O", "O", "O", "O", "O", "O", "O", "O", "O", "O", "O", "O", "O", "O", "O", "O", "O", "O", "O", "O", "O", "O", "O", "O", "O", "O", "O", "Zr", "Zr", "Zr", "Zr", "Zr", "Zr", "Zr", "Zr", "Zr", "Zr", "Zr", "Ca", "Ca", "Ca", "Ca", "Ca", "Ca", "Ca", "Ca", "Ca", "Ca", "Ca", "O", "O", "O", "O", "O", "O", "O", "O", "O", "O", "O", "O", "O", "O", "O", "O", "O", "O", "O", "O", "O", "O", "O", "O", "O", "O", "O", "O", "O", "O", "O", "O", "O", "O", "O", "O", "O", "O", "O", "Sn", "Sn", "Sn", "Sn", "Sn", "Sn", "Sn", "Sn", "Sn", "Sn", "Sn", "Sn", "Sn", "Sr", "Sr", "Sr", "Sr", "Sr", "Sr", "Sr", "Sr", "Sr", "Sr", "Sr", "Sr", "Sr"], "cell": [[5.671, 0.0, 0.0], [0.0, 5.671, 0.0], [0.0, 0.0, 48.536431]], "positions": [[1.128148, 1.7058, 48.083166], [1.128148, 1.7058, 7.564826], [1.128148, 1.7058, 15.582917], [3.963648, 1.1297, 8.471356], [3.963648, 1.1297, 16.489447], [1.707352, 4.5413, 48.083166], [1.707352, 4.5413, 7.564826], [1.707352, 4.5413, 15.582917], [4.542852, 3.9652, 8.471356], [4.542852, 3.9652, 16.489447], [0.603674, 0.229431, 2.004523], [0.603674, 0.229431, 10.022614], [0.603674, 0.229431, 18.040705], [2.231826, 3.064931, 2.004523], [2.231826, 3.064931, 10.022614], [2.231826, 3.064931, 18.040705], [1.128148, 1.7058, 4.46231], [1.128148, 1.7058, 12.480401], [1.128148, 1.7058, 20.498492], [3.963648, 1.1297, 3.555781], [3.963648, 1.1297, 11.573872], [3.963648, 1.1297, 19.591963], [1.707352, 4.5413, 4.46231], [1.707352, 4.5413, 12.480401], [1.707352, 4.5413, 20.498492], [4.542852, 3.9652, 3.555781], [4.542852, 3.9652, 11.573872], [4.542852, 3.9652, 19.591963], [5.067326, 5.441569, 6.013568], [5.067326, 5.441569, 14.031659], [3.439174, 2.606069, 6.013568], [3.439174, 2.606069, 14.031659], [3.439174, 2.606069, 22.04975], [0.0, 0.0, 0.0], [0.0, 0.0, 8.018091], [0.0, 0.0, 16.036182], [2.8355, 2.8355, 8.018091], [2.8355, 2.8355, 16.036182], [0.0, 0.0, 4.009045], [0.0, 0.0, 12.027136], [0.0, 0.0, 20.045227], [2.8355, 2.8355, 4.009045], [2.8355, 2.8355, 12.027136], [2.8355, 2.8355, 20.045227], [2.89674, 5.409649, 2.004523], [2.89674, 5.409649, 10.022614], [2.89674, 5.409649, 18.040705], [5.60976, 2.574149, 2.004523], [5.60976, 2.574149, 10.022614], [5.60976, 2.574149, 18.040705], [2.77426, 0.261351, 6.013568], [2.77426, 0.261351, 14.031659], [0.06124, 3.096851, 6.013568], [0.06124, 3.096851, 14.031659], [0.06124, 3.096851, 22.04975], [1.208029, 1.625939, 23.812875], [1.208029, 1.625939, 31.962623], [1.208029, 1.625939, 40.112371], [4.043529, 1.209561, 24.361499], [4.043529, 1.209561, 32.511247], [4.043529, 1.209561, 40.660995], [4.043529, 1.209561, 0.274312], [1.627471, 4.461439, 23.812875], [1.627471, 4.461439, 31.962623], [1.627471, 4.461439, 40.112371], [4.462971, 4.045061, 24.361499], [4.462971, 4.045061, 32.511247], [4.462971, 4.045061, 40.660995], [4.462971, 4.045061, 0.274312], [0.359416, 0.067563, 26.124624], [0.359416, 0.067563, 34.274372], [0.359416, 0.067563, 42.42412], [2.476084, 2.903063, 26.124624], [2.476084, 2.903063, 34.274372], [2.476084, 2.903063, 42.42412], [1.208029, 1.625939, 28.436374], [1.208029, 1.625939, 36.586122], [1.208029, 1.625939, 44.73587], [4.043529, 1.209561, 27.887749], [4.043529, 1.209561, 36.037497], [4.043529, 1.209561, 44.187245], [1.627471, 4.461439, 28.436374], [1.627471, 4.461439, 36.586122], [1.627471, 4.461439, 44.73587], [4.462971, 4.045061, 27.887749], [4.462971, 4.045061, 36.037497], [4.462971, 4.045061, 44.187245], [5.311584, 5.603437, 22.04975], [5.311584, 5.603437, 30.199498], [5.311584, 5.603437, 38.349246], [5.311584, 5.603437, 46.498994], [3.194916, 2.767937, 30.199498], [3.194916, 2.767937, 38.349246], [3.194916, 2.767937, 46.498994], [0.0, 0.0, 24.087187], [0.0, 0.0, 32.236935], [0.0, 0.0, 40.386683], [2.8355, 2.8355, 24.087187], [2.8355, 2.8355, 32.236935], [2.8355, 2.8355, 40.386683], [2.8355, 2.8355, -0.0], [0.0, 0.0, 28.162061], [0.0, 0.0, 36.311809], [0.0, 0.0, 44.461557], [2.8355, 2.8355, 28.162061], [2.8355, 2.8355, 36.311809], [2.8355, 2.8355, 44.461557], [2.865146, 5.518794, 26.124624], [2.865146, 5.518794, 34.274372], [2.865146, 5.518794, 42.42412], [5.641354, 2.683294, 26.124624], [5.641354, 2.683294, 34.274372], [5.641354, 2.683294, 42.42412], [2.805854, 0.152206, 22.04975], [2.805854, 0.152206, 30.199498], [2.805854, 0.152206, 38.349246], [2.805854, 0.152206, 46.498994], [0.029646, 2.987706, 30.199498], [0.029646, 2.987706, 38.349246], [0.029646, 2.987706, 46.498994]]}, "structure_after_relaxing_A": {"symbols": ["O", "O", "O", "O", "O", "O", "O", "O", "O", "O", "O", "O", "O", "O", "O", "O", "O", "O", "O", "O", "O", "O", "O", "O", "O", "O", "O", "O", "O", "O", "O", "O", "O", "Zr", "Zr", "Zr", "Zr", "Zr", "Zr", "Zr", "Zr", "Zr", "Zr", "Zr", "Ca", "Ca", "Ca", "Ca", "Ca", "Ca", "Ca", "Ca", "Ca", "Ca", "Ca", "O", "O", "O", "O", "O", "O", "O", "O", "O", "O", "O", "O", "O", "O", "O", "O", "O", "O", "O", "O", "O", "O", "O", "O", "O", "O", "O", "O", "O", "O", "O", "O", "O", "O", "O", "O", "O", "O", "O", "Sn", "Sn", "Sn", "Sn", "Sn", "Sn", "Sn", "Sn", "Sn", "Sn", "Sn", "Sn", "Sn", "Sr", "Sr", "Sr", "Sr", "Sr", "Sr", "Sr", "Sr", "Sr", "Sr", "Sr", "Sr", "Sr"], "cell": [[5.671, 0.0, 0.0], [0.0, 5.671, 0.0], [0.0, 0.0, 48.536431]], "positions": [[1.171041, 1.691613, 48.212479], [1.128148, 1.7058, 7.564826], [1.132063, 1.703426, 15.567603], [3.963648, 1.1297, 8.471356], [3.958017, 1.128549, 16.492884], [1.686047, 4.51018, 48.228071], [1.707352, 4.5413, 7.564826], [1.703039, 4.541444, 15.588698], [4.542852, 3.9652, 8.471356], [4.543644, 3.968729, 16.497227], [0.566888, 0.22411, 2.018001], [0.603674, 0.229431, 10.022614], [0.594799, 0.261116, 18.037171], [2.26285, 3.049122, 2.008864], [2.231826, 3.064931, 10.022614], [2.236582, 3.044378, 18.03259], [1.130844, 1.695457, 4.464498], [1.128148, 1.7058, 12.480401], [1.074186, 1.770665, 20.487688], [3.94066, 1.103693, 3.555775], [3.963648, 1.1297, 11.573872], [3.949652, 1.140767, 19.638555], [1.699998, 4.529504, 4.455929], [1.707352, 4.5413, 12.480401], [1.719917, 4.573754, 20.351639], [4.563644, 3.940232, 3.562725], [4.542852, 3.9652, 11.573872], [4.51743, 3.999083, 19.620339], [5.05868, 5.43858, 6.017584], [5.067326, 5.441569, 14.031659], [3.443543, 2.601764, 6.013013], [3.439174, 2.606069, 14.031659], [3.348629, 2.760914, 22.086603], [0.022538, 0.003815, 0.025241], [0.0, 0.0, 8.018091], [-0.004712, 0.010054, 16.032845], [2.8355, 2.8355, 8.018091], [2.836567, 2.836497, 16.032376], [-0.015279, 0.000585, 4.021721], [0.0, 0.0, 12.027136], [0.0169, 0.012476, 20.028711], [2.844676, 2.832836, 4.012881], [2.8355, 2.8355, 12.027136], [2.807319, 2.836724, 20.033484], [2.870094, 5.419004, 1.963635], [2.89674, 5.409649, 10.022614], [2.888109, 5.408245, 18.062442], [5.621038, 2.59181, 1.974068], [5.60976, 2.574149, 10.022614], [5.604668, 2.599865, 18.06747], [2.764191, 0.260631, 6.005796], [2.77426, 0.261351, 14.031659], [0.065884, 3.096093, 6.007644], [0.06124, 3.096851, 14.031659], [0.030992, 3.074334, 22.147868], [1.167771, 1.658561, 23.732431], [1.208029, 1.625939, 31.962623], [1.209847, 1.626873, 40.110518], [4.018228, 1.183116, 24.402673], [4.043529, 1.209561, 32.511247], [4.046376, 1.213559, 40.660047], [3.983427, 1.185562, 0.384429], [1.613865, 4.440685, 23.792664], [1.627471, 4.461439, 31.962623], [1.626966, 4.46233, 40.109613], [4.465448, 4.036737, 24.42643], [4.462971, 4.045061, 32.511247], [4.462605, 4.049143, 40.658972], [4.487416, 4.001504, 0.390205], [0.386708, 0.08511, 26.123432], [0.359416, 0.067563, 34.274372], [0.3661, 0.072025, 42.421652], [2.457428, 2.885846, 26.126321], [2.476084, 2.903063, 34.274372], [2.473435, 2.910633, 42.423757], [1.215797, 1.614753, 28.455633], [1.208029, 1.625939, 36.586122], [1.224403, 1.622949, 44.737284], [4.052116, 1.207246, 27.891535], [4.043529, 1.209561, 36.037497], [4.052986, 1.225451, 44.167355], [1.627161, 4.451751, 28.439247], [1.627471, 4.461439, 36.586122], [1.624702, 4.460247, 44.743016], [4.460295, 4.045495, 27.882537], [4.462971, 4.045061, 36.037497], [4.461056, 4.055582, 44.166863], [5.271498, 5.468094, 22.085159], [5.31146, 5.59654, 30.199907], [5.311584, 5.603437, 38.349246], [5.30545, 5.608943, 46.486239], [3.198705, 2.767661, 30.199931], [3.194916, 2.767937, 38.349246], [3.235868, 2.763927, 46.508973], [-0.010457, -0.000327, 24.092645], [0.0, 0.0, 32.236935], [0.001294, 0.002053, 40.385082], [2.846505, 2.831028, 24.088429], [2.8355, 2.8355, 32.236935], [2.835803, 2.837953, 40.387352], [2.818456, 2.838973, 0.02784], [0.006148, -0.004419, 28.163068], [0.0, 0.0, 36.311809], [-0.002058, 0.007409, 44.455322], [2.835932, 2.826144, 28.162741], [2.8355, 2.8355, 36.311809], [2.845493, 2.844691, 44.464076], [2.87614, 5.49214, 26.148958], [2.865146, 5.518794, 34.274372], [2.866963, 5.522834, 42.419425], [5.641015, 2.671254, 26.133753], [5.641354, 2.683294, 34.274372], [5.643906, 2.686482, 42.416238], [2.805366, 0.186483, 22.116685], [2.807589, 0.148866, 30.202525], [2.805854, 0.152206, 38.349246], [2.805915, 0.183507, 46.473419], [0.030164, 2.986111, 30.202858], [0.029646, 2.987706, 38.349246], [0.044227, 3.008564, 46.461846]]}}, "run_times": ["r²SCAN relaxation of a strained layer in the DFT code, 4 runs (20 atoms): 23 to 65 s each on 16 vCPUs (AMD EPYC, Intel Xeon).", "r²SCAN bands and permittivity of a strained layer in the DFT code, 2 runs (20 atoms): 131 to 136 s each on 16 vCPUs (Intel Xeon).", "r²SCAN, HSE06, dielectric-dependent hybrid and spin–orbit levels of a strained layer in the DFT code, 2 runs (20 atoms): 105 to 162 s each on 16 vCPUs (AMD EPYC, Intel Xeon).", "r²SCAN relaxation of the superlattice (120 atoms): 343 s on 16 vCPUs (Intel Xeon)."]}